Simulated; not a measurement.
{"formula": "BaPr2Sc2O7", "space_group": "P4_2/mnm", "property": "point defect", "of": {"defect": "Zr on Sc's site"}, "method": {"name": "DD-RSH-CAM supercell at one k-point, with the atoms held where r²SCAN left them after a search in PBEsol, and corrected for its size", "program": "VASP 6.6.1, with our DFT code for the band gap and the permittivities, and pydefect 0.10.1 for the correction", "known_error": "Seventeen donors' levels were 0.19 eV from measured ones on average, but the six deeper than 0.1 eV were 0.4 off and the worst 1.7."}, "notes": ["Charges from +1 to −1 were calculated, in a supercell of 192 atoms whose images lie 11.6 Å apart. There, at one mean-value k-point, away from Γ, VASP relaxed ten defect structures with PBEsol, and then, with r²SCAN, the best at each charge that the defect held. A relaxation stops, often at its first step in the second functional, once it is predicted to gain under 4 meV more in the first or 8 meV in the second, and that gain is counted. One that runs out of steps may have up to 50 meV left. The size correction (after Kumagai and Oba) uses a static permittivity of 21.", "The remaining notes are on the crystal's structure and ground state.", "Pr is calculated as trivalent, with its 4f electrons held in the core, so their moment and levels are left out. Its PAW file is pslibrary's, regenerated with an added f projector that was set by agreement with VASP.", "Pr's filled 4f level can really lie above the anions' bands, and narrow the gap greatly.", "The gap in r²SCAN is usually too narrow, unless a real 4f level lies inside it."], "caution": "Some of these results are doubtful; see the notes after them.", "values": {"stable_charges": null, "transition_levels": null}, "structure": {"cell": {"a": 5.812, "c": 20.51}, "sites": [["Ba", "4f", 0.2408, 0.2408, 0], ["Pr", "8j", 0.2278, 0.2278, 0.1836], ["Sc", "8j", 0.2436, 0.2436, 0.3996], ["O", "4e", 0, 0, 0.0939], ["O", "4e", 0, 0, 0.3736], ["O", "4g", 0.283, 0.717, 0], ["O", "8h", 0, 0.5, 0.1116], ["O", "8j", 0.3087, 0.3087, 0.2918]], "relaxed_in": "r²SCAN", "starting_structure": "a calculated one from the Materials Project"}, "ground_state": {"method": "r²SCAN", "program": "our DFT code", "energy_above_hull_meV_per_atom": 0, "magnetic_order_without_4f_moments": "none"}, "notes_on_the_results": {"notes": ["VASP then ran DD-RSH-CAM on three of the defect's structures and on the perfect cell, with the atoms held. Those are the states that were stable in r²SCAN or might become so, with any other spin that lay lowest in PBEsol but that neither of the two could hold, and the hybrid hasn't tested any other charge. The valence-band top is the perfect cell's highest level, moved by r²SCAN's step from its k-point to the true top, and the gap of 6.4 eV is DD-RSH-CAM's by our DFT code. The 4f electrons of Pr are held in the core, so any band edge, level or trapping that they would bring is left out. DD-RSH-CAM's share of exact exchange falls from 100% at short range to 23% at long range, which is the inverse of the crystal's electronic permittivity, and is half way between at 0.3 Å.", "Its levels in DD-RSH-CAM aren't settled, since at a charge of 0 and −1 a carrier has a wide orbital, which in so small a cell gains up to 0.3 eV too much by exchange with itself.", "Counting from the valence-band top, the study from r²SCAN's energies, in HSE06's gap of 5.2 eV, has (+1/0) not settled.", "These further numbers aren't settled. By DD-RSH-CAM's own states, at +1, 0 and −1, (+1/0) lies 0.60 eV below the conduction-band bottom, and (0/−1) lies 0.46 eV below the conduction-band bottom. The energy of an electron in a wide orbital depends on the cell. At its one k-point, the perfect crystal's lowest empty level lies 0.08 eV above the conduction-band bottom, and the electron gains up to 0.28 eV by exchange with itself."]}, "run_times": {"this_property": ["Our DFT code, r²SCAN DFPT permittivity and Born charges with their ground state (48 atoms, 16 k-points, 16-point k-mesh for the field's response in a reduced basis): 8.1 min on 16 vCPUs (Intel Xeon).", "Our DFT code, RPA@r²SCAN dielectric matrix at one q-point with its ground state (48 atoms, 2 k-points, 2,890 empty bands, 100 eV screening cutoff): 4.2 min on 16 vCPUs (Intel Xeon).", "Our DFT code, DD-RSH-CAM single point (48 atoms, 16 k-points): 4.9 min on 32 vCPUs (Intel Xeon).", "Our DFT code, DD-RSH-CAM's screened stand-in single point with band energies (48 atoms, 16 k-points, bands at 1 k-point): 7.3 min on 32 vCPUs (Intel Xeon).", "Our DFT code, r²SCAN single point (48 atoms, 16 k-points): 26 s on 4 vCPUs (AMD EPYC).", "Our DFT code, HSE06 single point with band energies (48 atoms, 16 k-points, bands at 1 k-point): 3.0 min on 32 vCPUs (Intel Xeon).", "Our DFT code, r²SCAN single point with band energies (48 atoms, 36 k-points, bands at 4 k-points): 16 s on 16 vCPUs (AMD EPYC).", "Our DFT code, r²SCAN DFPT Γ-point phonons, permittivity and Born charges with their ground state (48 atoms, 16 k-points, 16-point k-mesh for the field's response in a reduced basis): 40 min on 16 vCPUs (AMD EPYC).", "pydefect, finite-size charge corrections, 20 runs: 2 to 21 s each on 4 vCPUs, summing to 2.2 min.", "Its runs, timed or not, include those on the perfect crystal, and the semilocal search for the defect's structures."]}}